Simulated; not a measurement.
{"formula": "Co2AuTe4", "space_group": "Fd-3m", "property": "magnetic ground state among collinear orders", "method": {"name": "r²SCAN", "program": "dft", "known_error": "On metals of V to Ni other than oxides and halides in our tests, it told rightly whether a magnet has a net moment or is an antiferromagnet in 82 of 96, made strong magnets' net moments 14% too large on average, and gave moments to 13 of 22 that have no magnetic order. Its competing phases and elements may have used any of our builds. Put on one zero, their energies agreed within 0.13 meV per atom in nine of ten, but about one magnetic run in fifty ended in another state."}, "notes": ["The values leave out spin–orbit coupling."], "values": {"magnetic_order": "none", "kind_of_order_is_decided_in_this_method": true, "net_moment_μB_per_formula_unit": 0.0}, "structure": {"origin_choice": 2, "cell": {"a": 10.913}, "sites": [["Co", "16c", 0, 0, 0], ["Au", "8b", 0.375, 0.375, 0.375], ["Te", "32e", 0.2336, 0.2336, 0.2336]], "relaxed_in": "r²SCAN", "starting_structure": "a calculated one from the Alexandria database"}, "ground_state": {"method": "r²SCAN", "program": "dft", "energy_above_hull_meV_per_atom": 0}, "notes_on_the_results": {"notes": ["No lower state came from starting with parallel or opposed spins."]}}